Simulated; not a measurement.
{"series": "the reactions of one O vacancy (at O111, a vacancy of O) in a stack of amorphous HfO₂ on amorphous In₃GaZn₂O₈, by the reagent", "what_changes": "the reagent", "about": "These values are gathered from the members' own records, and the series may have further members that aren't given here. A pair of members is compared in the methods that have both. The methods disagree on it if two put it in opposite orders, each by more than any stated margin, and it's otherwise too close to tell if one is within that margin. Signs are counted likewise. A percentage is null where the mean size is within the margin. Agreement between methods doesn't show that they're right.", "quantities": [{"quantity": "the barrier from the start, in eV", "methods_and_checks": [{"for": ["H that leaves", "a proton that strips its H"], "about": "Plane-wave PAW DFT, with waves that fade out about a cutoff of 510 eV and end at 561, the one k-point (¼, ¼, ¼) and 0.01 eV of Gaussian smearing. A learned potential proposed each route, and r²SCAN and HSE06 each relaxed its ends and its elastic band, unless a member's note says otherwise. The other hybrids are single points on HSE06's path, and the other functionals on r²SCAN's. Each member has its own lowest route, so the partner atoms can differ, as well as what the series changes. A route has a start and an end. Each is this route's own local minimum, with the reactants or the products side by side, and their lowest form can lie well under it. Against 10 measured activation energies of H₂'s reaction with dangling bonds and of the H's loss, with zero-point terms, HSE06 was 0.35 eV off on average (16% of their size). That missed our marks, but beat predicting no change between like cases. The others' mean misses were: HISS 0.36 eV (17%), r²SCAN 0.39 eV (18%). At the Si and Ge of a channel, its barriers counted from H₂ in the gas were on average 0.33 eV too low (21%), and its energies to free an H atom 0.48 eV too high (18%). Some of the measured barriers count from H₂ dissolved in the oxide, which could move that first error by 0.1 eV (6%) either way. Those are all in Si, SiGe, SiC or SiO₂, and no other material's, passivant's or step's energy was checked."}, {"for": ["H₂"], "about": "Plane-wave PAW DFT, with waves that fade out about a cutoff of 510 eV and end at 561, the one k-point (¼, ¼, ¼) and 0.01 eV of Gaussian smearing. A learned potential proposed each route, and r²SCAN and HSE06 each relaxed its ends and its elastic band, unless a member's note says otherwise. The other hybrids are single points on HSE06's path, and the other functionals on r²SCAN's. Each member has its own lowest route, so the partner atoms can differ, as well as what the series changes. A route has a start and an end. Each is this route's own local minimum, with the reactants or the products side by side, and their lowest form can lie well under it. A site alone was relaxed once from the clean stack's structure, with no search for lower forms. Against 10 measured activation energies of H₂'s reaction with dangling bonds and of the H's loss, with zero-point terms, HSE06 was 0.35 eV off on average (16% of their size). That missed our marks, but beat predicting no change between like cases. The others' mean misses were: HISS 0.36 eV (17%), r²SCAN 0.39 eV (18%). At the Si and Ge of a channel, its barriers counted from H₂ in the gas were on average 0.33 eV too low (21%), and its energies to free an H atom 0.48 eV too high (18%). Some of the measured barriers count from H₂ dissolved in the oxide, which could move that first error by 0.1 eV (6%) either way. Those are all in Si, SiGe, SiC or SiO₂, and no other material's, passivant's or step's energy was checked."}], "members": [{"member": "H that leaves", "note": "The step is H in the O vacancy → the vacancy + H on a nearby anion, in a cell of charge +1.", "HSE06": 1.23, "HISS": 1.43, "r²SCAN": 1.22}, {"member": "H₂", "note": "The step is the O vacancy + H₂ → 2 H on its cations. In r²SCAN the start's H₂ is stretched, so it is bound to the site and not free. In r²SCAN the start lies under 0.03 eV below the top, and so is hardly a minimum. The two paths differ in whether Hf152–H261, Hf157–H261, Hf151–H261, Hf151–H262 and Hf157–H262 change, so some of the functionals' spread may come from that.", "HSE06": 0.21, "HISS": 0.23, "r²SCAN": 0.02, "r²SCAN+rVV10": 0.02, "RPBE": 0.05}, {"member": "a proton that strips its H", "note": "The step is H in the O vacancy + H on a nearby anion → the vacancy + H₂, in a cell of charge +2. In HSE06 and r²SCAN the end's H₂ is stretched, so it is bound to the site and not free. In HSE06 and r²SCAN the program warned that an end may lie above its minimum, which would make the barrier from it too low. In HSE06 and r²SCAN an atom over 5 Å away moves by over 0.4 Å between the ends, so the energies may include a change in the stack itself. In HSE06 the path dips at least 0.10 eV under its start on that side of the top, so the barrier from that dip is higher. In r²SCAN the path dips at least 0.06 eV under its start on that side of the top, so the barrier from that dip is higher. The two paths differ in whether Hf172–O201, In27–O240, In39–O204, Zn50–O125 and O99–Hf162 change, so some of the functionals' spread may come from that.", "HSE06": 1.4, "HISS": 1.47, "r²SCAN": 1.25}], "agreement": {"margin": 0.05, "all methods": {"on_each_member's_sign": {"agree": 2, "disagree": 0, "too_close_to_tell": 1}, "on_each_pair's_order": {"agree": 2, "disagree": 0, "too_close_to_tell": 1}}, "HISS against HSE06": {"on_each_member's_sign": {"agree": 3, "disagree": 0}, "on_each_pair's_order": {"agree": 2, "disagree": 0, "too_close_to_tell": 1}, "mean_difference": 0.0967, "mean_absolute_difference_as_percent_of_the_mean_size": 10.2, "mean_absolute_difference_in_changes_between_members_as_percent_of_their_mean_size": 15.1}, "r²SCAN against HSE06": {"on_each_member's_sign": {"agree": 2, "disagree": 0, "too_close_to_tell": 1}, "on_each_pair's_order": {"agree": 2, "disagree": 0, "too_close_to_tell": 1}, "mean_difference": -0.117, "mean_absolute_difference_as_percent_of_the_mean_size": 12.3, "mean_absolute_difference_in_changes_between_members_as_percent_of_their_mean_size": 15.1}}}, {"quantity": "the reverse barrier, in eV", "methods_and_checks": [{"for": ["H that leaves", "a proton that strips its H"], "about": "Plane-wave PAW DFT, with waves that fade out about a cutoff of 510 eV and end at 561, the one k-point (¼, ¼, ¼) and 0.01 eV of Gaussian smearing. A learned potential proposed each route, and r²SCAN and HSE06 each relaxed its ends and its elastic band, unless a member's note says otherwise. The other hybrids are single points on HSE06's path, and the other functionals on r²SCAN's. Each member has its own lowest route, so the partner atoms can differ, as well as what the series changes. A route has a start and an end. Each is this route's own local minimum, with the reactants or the products side by side, and their lowest form can lie well under it. Against 10 measured activation energies of H₂'s reaction with dangling bonds and of the H's loss, with zero-point terms, HSE06 was 0.35 eV off on average (16% of their size). That missed our marks, but beat predicting no change between like cases. The others' mean misses were: HISS 0.36 eV (17%), r²SCAN 0.39 eV (18%). At the Si and Ge of a channel, its barriers counted from H₂ in the gas were on average 0.33 eV too low (21%), and its energies to free an H atom 0.48 eV too high (18%). Some of the measured barriers count from H₂ dissolved in the oxide, which could move that first error by 0.1 eV (6%) either way. Those are all in Si, SiGe, SiC or SiO₂, and no other material's, passivant's or step's energy was checked."}, {"for": ["H₂"], "about": "Plane-wave PAW DFT, with waves that fade out about a cutoff of 510 eV and end at 561, the one k-point (¼, ¼, ¼) and 0.01 eV of Gaussian smearing. A learned potential proposed each route, and r²SCAN and HSE06 each relaxed its ends and its elastic band, unless a member's note says otherwise. The other hybrids are single points on HSE06's path, and the other functionals on r²SCAN's. Each member has its own lowest route, so the partner atoms can differ, as well as what the series changes. A route has a start and an end. Each is this route's own local minimum, with the reactants or the products side by side, and their lowest form can lie well under it. A site alone was relaxed once from the clean stack's structure, with no search for lower forms. Against 10 measured activation energies of H₂'s reaction with dangling bonds and of the H's loss, with zero-point terms, HSE06 was 0.35 eV off on average (16% of their size). That missed our marks, but beat predicting no change between like cases. The others' mean misses were: HISS 0.36 eV (17%), r²SCAN 0.39 eV (18%). At the Si and Ge of a channel, its barriers counted from H₂ in the gas were on average 0.33 eV too low (21%), and its energies to free an H atom 0.48 eV too high (18%). Some of the measured barriers count from H₂ dissolved in the oxide, which could move that first error by 0.1 eV (6%) either way. Those are all in Si, SiGe, SiC or SiO₂, and no other material's, passivant's or step's energy was checked."}], "members": [{"member": "H that leaves", "note": "The step is H in the O vacancy → the vacancy + H on a nearby anion, in a cell of charge +1.", "HSE06": 0.98, "HISS": 1.03, "r²SCAN": 0.94}, {"member": "H₂", "note": "The step is the O vacancy + H₂ → 2 H on its cations. In r²SCAN the start's H₂ is stretched, so it is bound to the site and not free. In r²SCAN the start lies under 0.03 eV below the top, and so is hardly a minimum. The two paths differ in whether Hf152–H261, Hf157–H261, Hf151–H261, Hf151–H262 and Hf157–H262 change, so some of the functionals' spread may come from that.", "HSE06": 1.31, "HISS": 1.47, "r²SCAN": 1.26, "r²SCAN+rVV10": 1.25, "RPBE": 1.1}, {"member": "a proton that strips its H", "note": "The step is H in the O vacancy + H on a nearby anion → the vacancy + H₂, in a cell of charge +2. In HSE06 and r²SCAN the end's H₂ is stretched, so it is bound to the site and not free. In HSE06 and r²SCAN the program warned that an end may lie above its minimum, which would make the barrier from it too low. In HSE06 and r²SCAN an atom over 5 Å away moves by over 0.4 Å between the ends, so the energies may include a change in the stack itself. In HSE06 the path dips at least 0.10 eV under its start on that side of the top, so the barrier from that dip is higher. In r²SCAN the path dips at least 0.06 eV under its start on that side of the top, so the barrier from that dip is higher. The two paths differ in whether Hf172–O201, In27–O240, In39–O204, Zn50–O125 and O99–Hf162 change, so some of the functionals' spread may come from that.", "HSE06": 0.33, "HISS": 0.34, "r²SCAN": 0.36}], "agreement": {"margin": 0.05, "all methods": {"on_each_member's_sign": {"agree": 3, "disagree": 0}, "on_each_pair's_order": {"agree": 3, "disagree": 0}}, "HISS against HSE06": {"on_each_member's_sign": {"agree": 3, "disagree": 0}, "on_each_pair's_order": {"agree": 3, "disagree": 0}, "mean_difference": 0.0733, "mean_absolute_difference_as_percent_of_the_mean_size": 8.4, "mean_absolute_difference_in_changes_between_members_as_percent_of_their_mean_size": 15.3}, "r²SCAN against HSE06": {"on_each_member's_sign": {"agree": 3, "disagree": 0}, "on_each_pair's_order": {"agree": 3, "disagree": 0}, "mean_difference": -0.02, "mean_absolute_difference_as_percent_of_the_mean_size": 4.6, "mean_absolute_difference_in_changes_between_members_as_percent_of_their_mean_size": 8.2}}}, {"quantity": "the reaction energy, in eV", "methods_and_checks": [{"for": ["H that leaves", "a proton that strips its H"], "about": "Plane-wave PAW DFT, with waves that fade out about a cutoff of 510 eV and end at 561, the one k-point (¼, ¼, ¼) and 0.01 eV of Gaussian smearing. A learned potential proposed each route, and r²SCAN and HSE06 each relaxed its ends and its elastic band, unless a member's note says otherwise. The other hybrids are single points on HSE06's path, and the other functionals on r²SCAN's. Each member has its own lowest route, so the partner atoms can differ, as well as what the series changes. A route has a start and an end. Each is this route's own local minimum, with the reactants or the products side by side, and their lowest form can lie well under it. Against 10 measured activation energies of H₂'s reaction with dangling bonds and of the H's loss, with zero-point terms, HSE06 was 0.35 eV off on average (16% of their size). That missed our marks, but beat predicting no change between like cases. The others' mean misses were: HISS 0.36 eV (17%), r²SCAN 0.39 eV (18%). At the Si and Ge of a channel, its barriers counted from H₂ in the gas were on average 0.33 eV too low (21%), and its energies to free an H atom 0.48 eV too high (18%). Some of the measured barriers count from H₂ dissolved in the oxide, which could move that first error by 0.1 eV (6%) either way. Those are all in Si, SiGe, SiC or SiO₂, and no other material's, passivant's or step's energy was checked."}, {"for": ["H₂"], "about": "Plane-wave PAW DFT, with waves that fade out about a cutoff of 510 eV and end at 561, the one k-point (¼, ¼, ¼) and 0.01 eV of Gaussian smearing. A learned potential proposed each route, and r²SCAN and HSE06 each relaxed its ends and its elastic band, unless a member's note says otherwise. The other hybrids are single points on HSE06's path, and the other functionals on r²SCAN's. Each member has its own lowest route, so the partner atoms can differ, as well as what the series changes. A route has a start and an end. Each is this route's own local minimum, with the reactants or the products side by side, and their lowest form can lie well under it. A site alone was relaxed once from the clean stack's structure, with no search for lower forms. Against 10 measured activation energies of H₂'s reaction with dangling bonds and of the H's loss, with zero-point terms, HSE06 was 0.35 eV off on average (16% of their size). That missed our marks, but beat predicting no change between like cases. The others' mean misses were: HISS 0.36 eV (17%), r²SCAN 0.39 eV (18%). At the Si and Ge of a channel, its barriers counted from H₂ in the gas were on average 0.33 eV too low (21%), and its energies to free an H atom 0.48 eV too high (18%). Some of the measured barriers count from H₂ dissolved in the oxide, which could move that first error by 0.1 eV (6%) either way. Those are all in Si, SiGe, SiC or SiO₂, and no other material's, passivant's or step's energy was checked."}], "members": [{"member": "H that leaves", "note": "The step is H in the O vacancy → the vacancy + H on a nearby anion, in a cell of charge +1.", "HSE06": 0.25, "HISS": 0.4, "r²SCAN": 0.28}, {"member": "H₂", "note": "The step is the O vacancy + H₂ → 2 H on its cations. In r²SCAN the start's H₂ is stretched, so it is bound to the site and not free. In r²SCAN the start lies under 0.03 eV below the top, and so is hardly a minimum. The two paths differ in whether Hf152–H261, Hf157–H261, Hf151–H261, Hf151–H262 and Hf157–H262 change, so some of the functionals' spread may come from that.", "HSE06": -1.1, "HISS": -1.23, "r²SCAN": -1.24, "r²SCAN+rVV10": -1.23, "RPBE": -1.05}, {"member": "a proton that strips its H", "note": "The step is H in the O vacancy + H on a nearby anion → the vacancy + H₂, in a cell of charge +2. In HSE06 and r²SCAN the end's H₂ is stretched, so it is bound to the site and not free. In HSE06 and r²SCAN the program warned that an end may lie above its minimum, which would make the barrier from it too low. In HSE06 and r²SCAN an atom over 5 Å away moves by over 0.4 Å between the ends, so the energies may include a change in the stack itself. In HSE06 the path dips at least 0.10 eV under its start on that side of the top, so the barrier from that dip is higher. In r²SCAN the path dips at least 0.06 eV under its start on that side of the top, so the barrier from that dip is higher. The two paths differ in whether Hf172–O201, In27–O240, In39–O204, Zn50–O125 and O99–Hf162 change, so some of the functionals' spread may come from that.", "HSE06": 1.07, "HISS": 1.14, "r²SCAN": 0.9}], "agreement": {"margin": 0.05, "all methods": {"on_each_member's_sign": {"agree": 3, "disagree": 0}, "on_each_pair's_order": {"agree": 3, "disagree": 0}}, "HISS against HSE06": {"on_each_member's_sign": {"agree": 3, "disagree": 0}, "on_each_pair's_order": {"agree": 3, "disagree": 0}, "mean_difference": 0.03, "mean_absolute_difference_as_percent_of_the_mean_size": 14.5, "mean_absolute_difference_in_changes_between_members_as_percent_of_their_mean_size": 12.9}, "r²SCAN against HSE06": {"on_each_member's_sign": {"agree": 3, "disagree": 0}, "on_each_pair's_order": {"agree": 3, "disagree": 0}, "mean_difference": -0.0933, "mean_absolute_difference_as_percent_of_the_mean_size": 14.0, "mean_absolute_difference_in_changes_between_members_as_percent_of_their_mean_size": 9.2}}}]}